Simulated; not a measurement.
{"material": "amorphous Ta₂O₅ on monolayer MoTe₂", "family": "amorphous insulators on monolayer channels", "design": {"channel": "MoTe2", "host": "Ta", "guest": null, "share": 0.1, "nitrogen": 0}, "what": "one periodic stack of amorphous Ta₂O₅ and monolayer MoTe₂, with two interfaces", "formula": "Mo12Ta38H8O99Te24", "method": "A stack is periodic, with one perfect trigonal prismatic sheet of 12 formula units between the two faces of a film of the insulator. The film was melted and quenched alone by the learned potential PET-MAD, with every mass set to 25 u, and four hydrogens on each face, which extra anions balance (two H₂O in an oxide). Restraints kept it within 21 Å, the anions apart, and each hydrogen on an anion near its face. That potential, with D3's dispersion, laid the sheet on the film and set the stack's height. Then r²SCAN+rVV10 relaxed its atoms for up to about eight steps at Γ, and r²SCAN at one other k-point lined up the sheet and the film's middle by the potentials at their atoms. The insulator's edges are medians over 6 cells of the glass alone, which PET-MAD quenched and r²SCAN relaxed. They are from PBE0 with 1/ε∞ of exact exchange, in one snapshot of PET-MAD's zero-point and 300 K vibrations. The sheet is cut from the 2H crystal, as r²SCAN+rVV10 relaxes that. Its edges are the free sheet's in HSE06, each moved as spin–orbit coupling moves r²SCAN's. The code is our DFT code, but for the crystal, the spin–orbit shifts and the glass's ε∞, which are VASP's.", "check_against_measurements": {"summary": "This method failed its check, against 20 barriers for holes by photoemission on MoS₂ and WS₂ of one or more layers. A change of insulator was 1.31 eV off (root mean square), where 0.5 was allowed and predicting no change gives 1.28. The values were 1.0 eV off, and the worst, one each of TiO₂ and ZnO, 2.5 eV. Three changes of channel on silica were 0.95 eV off, against 0.57. Six conduction edges by internal photoemission were from 0.4 eV too low to 1.4 eV too high. These figures are from before hydrogen was tethered to the anions in the melt. The channel's gap, which the barrier for electrons subtracts, is unchecked, as are the density, the permittivity and the bonds.", "properties": {}}, "caveats": ["The barriers rest on the dipoles of the film's faces, which the potential and the assumed amount of hydrogen set, and the standard errors leave that out. The potential feels no long-range field, and nothing keeps a film unpolarised. So a stack's barriers are for the film's middle, between faces whose own can differ by 2 eV. An insulator that is grown on a sheet may meet it quite differently, and its screening of the sheet's gap isn't included.", "A stack has a gap if r²SCAN gives it over 0.3 eV at its one k-point. The others are averaged in, and the mean is unsound if they are the majority.", "By our own rule, a cell is partly crystallised if its cations' strongest Bragg peak is over half a perfect crystal's. Glassy ones have 0.15 to 0.4 of it, and some lie between.", "The hybrid's gaps of these glasses can miss those of real films by about 2 eV either way. Silica's is 9.9 eV against a measured 8.9 (Afanas'ev and Stesmans, 2000).", "The quick quench leaves defects in some films, such as molecules of water, or silicon with under four anions."], "this_stack": {"electron_barrier_ev": 0.973, "hole_barrier_ev": 3.333, "r2scan_gap_at_one_k_point_ev": 1.515}, "mean_of_all_stacks": {"electron_barrier_ev": 0.472, "hole_barrier_ev": 3.834, "percent_with_a_gap": 100.0}, "partly_crystallised": false, "strongest_bragg_peak_of_the_cations": 0.308, "closest_pair_across_without_hydrogen": {"atoms": "Te–O", "angstrom": 3.11}, "hydrogens_on_no_anion": 0, "quench_ps": 14.4, "structure_from_learned_potential": {"lattice_angstrom": [[12.271, 0.0, 0.0], [-6.135, 10.627, 0.0], [0.0, 0.0, 27.011]], "sites_fractional": [["Mo", 0.1591, 0.6528, 0.0714], ["Te", 0.8258, 0.3187, 0.0046], ["Te", 0.8254, 0.3195, 0.1374], ["Mo", 0.3263, 0.9869, 0.0721], ["Te", 0.9929, 0.6541, 0.0048], ["Te", 0.9922, 0.652, 0.138], ["Mo", 0.157, 0.1511, 0.0724], ["Te", 0.8241, 0.818, 0.0062], ["Te", 0.8247, 0.819, 0.1386], ["Mo", 0.3246, 0.485, 0.0714], ["Te", 0.9922, 0.1516, 0.0052], ["Te", 0.9908, 0.1523, 0.1386], ["Mo", 0.493, 0.82, 0.0711], ["Te", 0.1586, 0.4853, 0.0048], ["Te", 0.1588, 0.4858, 0.1378], ["Mo", 0.4914, 0.3188, 0.0712], ["Te", 0.1595, 0.9861, 0.006], ["Te", 0.1587, 0.9852, 0.1388], ["Mo", 0.6584, 0.6516, 0.0717], ["Te", 0.322, 0.3163, 0.0057], ["Te", 0.3249, 0.3186, 0.1378], ["Mo", 0.8251, 0.986, 0.0719], ["Te", 0.4921, 0.6514, 0.0049], ["Te", 0.4914, 0.653, 0.1372], ["Mo", 0.6582, 0.1528, 0.0712], ["Te", 0.326, 0.8205, 0.0051], ["Te", 0.3261, 0.819, 0.1378], ["Mo", 0.8267, 0.4865, 0.0707], ["Te", 0.491, 0.1525, 0.0045], ["Te", 0.4927, 0.1538, 0.1382], ["Mo", 0.992, 0.8193, 0.0722], ["Te", 0.6582, 0.4854, 0.0047], ["Te", 0.6608, 0.4848, 0.1369], ["Mo", 0.9924, 0.3187, 0.0715], ["Te", 0.6596, 0.9864, 0.0047], ["Te", 0.6582, 0.9863, 0.138], ["Ta", 0.013, 0.2405, 0.3796], ["O", 0.5285, 0.6721, 0.5432], ["Ta", 0.0429, 0.1736, 0.5709], ["O", 0.9199, 0.829, 0.279], ["O", 0.0419, 0.812, 0.7367], ["Ta", 0.1917, 0.761, 0.3497], ["O", 0.6546, 0.1424, 0.7242], ["O", 0.5079, 0.4767, 0.2347], ["O", 0.2707, 0.0155, 0.5519], ["O", 0.2232, 0.2084, 0.541], ["O", 0.7353, 0.6544, 0.3173], ["O", 0.7928, 0.2568, 0.5201], ["O", 0.5805, 0.3085, 0.7117], ["O", 0.502, 0.646, 0.7844], ["O", 0.9433, 0.2914, 0.4317], ["Ta", 0.324, 0.5003, 0.7878], ["O", 0.1645, 0.7777, 0.5092], ["O", 0.1018, 0.5357, 0.4831], ["O", 0.6578, 0.1699, 0.4275], ["O", 0.4238, 0.1799, 0.8499], ["O", 0.7018, 0.8698, 0.3531], ["O", 0.6133, 0.5367, 0.7212], ["O", 0.032, 0.6922, 0.2984], ["O", 0.0961, 0.0805, 0.7265], ["O", 0.4073, 0.5613, 0.6299], ["O", 0.0237, 0.6307, 0.8033], ["O", 0.3522, 0.4145, 0.3928], ["Ta", 0.1682, 0.9807, 0.7303], ["O", 0.8911, 0.2239, 0.3281], ["Ta", 0.5003, 0.1383, 0.6944], ["O", 0.9523, 0.7241, 0.4722], ["O", 0.3455, 0.475, 0.7191], ["O", 0.3548, 0.917, 0.3549], ["Ta", 0.4932, 0.039, 0.3908], ["Ta", 0.7564, 0.5311, 0.4492], ["O", 0.6142, 0.7533, 0.6808], ["O", 0.1043, 0.1079, 0.6186], ["Ta", 0.7888, 0.2323, 0.7668], ["O", 0.9187, 0.8781, 0.3716], ["O", 0.2702, 0.1558, 0.3717], ["O", 0.8327, 0.5544, 0.7287], ["Ta", 0.5625, 0.6878, 0.6119], ["O", 0.4627, 0.3793, 0.9076], ["Ta", 0.9251, 0.7417, 0.346], ["O", 0.6385, 0.7298, 0.2543], ["O", 0.7774, 0.4363, 0.5756], ["Ta", 0.2406, 0.2914, 0.4809], ["O", 0.991, 0.9639, 0.9135], ["O", 0.9674, 0.0241, 0.5316], ["O", 0.45, 0.6021, 0.3246], ["O", 0.6845, 0.16, 0.6119], ["Ta", 0.9293, 0.5338, 0.682], ["Ta", 0.2784, 0.3924, 0.6557], ["O", 0.8204, 0.0711, 0.4003], ["O", 0.8533, 0.3722, 0.6584], ["O", 0.6722, 0.6178, 0.6118], ["O", 0.2611, 0.8517, 0.2696], ["O", 0.1284, 0.294, 0.6928], ["Ta", 0.9115, 0.7084, 0.7889], ["Ta", 0.9471, 0.877, 0.4962], ["O", 0.6114, 0.0658, 0.3296], ["Ta", 0.3268, 0.9178, 0.5103], ["O", 0.1202, 0.8945, 0.3515], ["O", 0.5606, 0.7273, 0.4515], ["O", 0.6014, 0.4021, 0.4259], ["Ta", 0.7861, 0.1738, 0.4615], ["Ta", 0.266, 0.1086, 0.608], ["Ta", 0.6503, 0.4285, 0.768], ["O", 0.4822, 0.9701, 0.6686], ["O", 0.009, 0.0954, 0.8149], ["O", 0.3578, 0.0634, 0.7331], ["Ta", 0.0806, 0.2198, 0.7571], ["Ta", 0.0613, 0.6561, 0.4564], ["O", 0.7603, 0.1515, 0.8295], ["O", 0.7935, 0.9963, 0.2728], ["O", 0.8004, 0.6398, 0.3969], ["O", 0.8013, 0.7714, 0.7605], ["O", 0.2508, 0.2906, 0.7892], ["Ta", 0.0916, 0.5435, 0.7713], ["O", 0.3556, 0.4609, 0.8511], ["O", 0.1166, 0.2048, 0.4292], ["O", 0.4563, 0.9734, 0.5607], ["O", 0.0068, 0.4509, 0.577], ["O", 0.3053, 0.4633, 0.4969], ["O", 0.0864, 0.9768, 0.4513], ["Ta", 0.7976, 0.6056, 0.5775], ["O", 0.9097, 0.1816, 0.7505], ["O", 0.2123, 0.1638, 0.8801], ["Ta", 0.4076, 0.6619, 0.4949], ["Ta", 0.4392, 0.3044, 0.3908], ["O", 0.6059, 0.8648, 0.603], ["O", 0.883, 0.4931, 0.4526], ["Ta", 0.3072, 0.5333, 0.3692], ["Ta", 0.5643, 0.9906, 0.6105], ["O", 0.9165, 0.2032, 0.5938], ["O", 0.9014, 0.7758, 0.5574], ["Ta", 0.7559, 0.0587, 0.3318], ["O", 0.5025, 0.3833, 0.8004], ["O", 0.1824, 0.002, 0.8018], ["Ta", 0.1052, 0.0297, 0.3832], ["O", 0.4902, 0.1874, 0.3721], ["O", 0.1003, 0.5991, 0.7052], ["O", 0.1762, 0.3729, 0.5976], ["O", 0.0156, 0.6646, 0.3829], ["O", 0.1252, 0.3976, 0.7833], ["O", 0.0307, 0.1096, 0.3458], ["O", 0.4012, 0.8093, 0.4955], ["Ta", 0.8338, 0.3154, 0.5876], ["O", 0.8106, 0.8494, 0.4611], ["O", 0.7037, 0.3203, 0.7949], ["O", 0.557, 0.9259, 0.4096], ["Ta", 0.5639, 0.5607, 0.2965], ["O", 0.4346, 0.1478, 0.6322], ["Ta", 0.3633, 0.2974, 0.8492], ["O", 0.7215, 0.005, 0.4842], ["O", 0.2145, 0.755, 0.4195], ["O", 0.1998, 0.9866, 0.6577], ["Ta", 0.1419, 0.4661, 0.5397], ["O", 0.243, 0.6452, 0.3362], ["O", 0.7591, 0.5701, 0.8127], ["O", 0.5147, 0.4132, 0.3317], ["O", 0.1401, 0.3962, 0.3575], ["O", 0.9264, 0.4045, 0.7539], ["O", 0.3288, 0.6142, 0.4275], ["O", 0.9701, 0.8269, 0.8381], ["O", 0.3346, 0.2849, 0.6387], ["O", 0.3707, 0.268, 0.4583], ["O", 0.7195, 0.5681, 0.5131], ["O", 0.2872, 0.6177, 0.5524], ["O", 0.3927, 0.0101, 0.4524], ["O", 0.0777, 0.292, 0.5132], ["Ta", 0.633, 0.6865, 0.7396], ["O", 0.266, 0.6218, 0.7903], ["O", 0.9213, 0.6288, 0.6303], ["Ta", 0.7752, 0.8371, 0.2924], ["Ta", 0.0778, 0.0185, 0.8499], ["Ta", 0.6795, 0.8845, 0.4299], ["H", 0.0456, 0.7276, 0.2657], ["H", 0.3513, 0.8934, 0.275], ["H", 0.5154, 0.5308, 0.2073], ["H", 0.2429, 0.9199, 0.2714], ["H", 0.4729, 0.4622, 0.9104], ["H", 0.7092, 0.1658, 0.8527], ["H", 0.5018, 0.2002, 0.834], ["H", 0.9295, 0.8755, 0.9141]]}, "structure_after_r2scan": {"lattice_angstrom": [[12.271, 0.0, 0.0], [-6.135, 10.627, 0.0], [0.0, 0.0, 27.011]], "sites_fractional": [["Mo", 0.1477, 0.5975, 0.0748], ["Te", 0.8135, 0.2649, 0.0087], ["Te", 0.8117, 0.2646, 0.142], ["Mo", 0.3116, 0.9311, 0.0749], ["Te", 0.98, 0.5982, 0.0087], ["Te", 0.9806, 0.5982, 0.1414], ["Mo", 0.1445, 0.0953, 0.076], ["Te", 0.8141, 0.7653, 0.0085], ["Te", 0.8118, 0.7637, 0.1412], ["Mo", 0.309, 0.428, 0.0742], ["Te", 0.9801, 0.1005, 0.0096], ["Te", 0.9779, 0.0972, 0.1422], ["Mo", 0.4812, 0.7695, 0.0734], ["Te", 0.1443, 0.4299, 0.0077], ["Te", 0.1471, 0.4319, 0.1422], ["Mo", 0.4803, 0.266, 0.0747], ["Te", 0.1459, 0.9317, 0.0081], ["Te", 0.1461, 0.93, 0.1426], ["Mo", 0.6482, 0.5962, 0.0738], ["Te", 0.3093, 0.2602, 0.0088], ["Te", 0.3124, 0.2641, 0.1415], ["Mo", 0.8112, 0.9314, 0.0749], ["Te", 0.4789, 0.5973, 0.0083], ["Te", 0.4791, 0.5996, 0.137], ["Mo", 0.6464, 0.0973, 0.0749], ["Te", 0.312, 0.7656, 0.0076], ["Te", 0.3143, 0.7655, 0.1409], ["Mo", 0.8122, 0.4311, 0.075], ["Te", 0.4793, 0.0983, 0.0083], ["Te", 0.4794, 0.0982, 0.1412], ["Mo", 0.9808, 0.7659, 0.0752], ["Te", 0.647, 0.4297, 0.0072], ["Te", 0.6471, 0.4311, 0.1414], ["Mo", 0.9799, 0.2663, 0.076], ["Te", 0.6481, 0.9339, 0.007], ["Te", 0.6455, 0.9314, 0.1418], ["Ta", 0.0205, 0.2585, 0.3757], ["O", 0.5327, 0.6861, 0.5428], ["Ta", 0.0542, 0.1931, 0.5659], ["O", 0.9194, 0.8275, 0.2757], ["O", 0.0431, 0.8234, 0.7353], ["Ta", 0.1944, 0.7697, 0.3478], ["O", 0.6578, 0.1575, 0.7248], ["O", 0.5175, 0.4868, 0.2406], ["O", 0.2694, 0.0319, 0.5506], ["O", 0.2262, 0.235, 0.5363], ["O", 0.7581, 0.6046, 0.3054], ["O", 0.811, 0.2905, 0.5168], ["O", 0.577, 0.3181, 0.7128], ["O", 0.5051, 0.6577, 0.7842], ["O", 0.957, 0.3237, 0.4242], ["Ta", 0.3275, 0.5132, 0.7872], ["O", 0.1597, 0.7963, 0.5067], ["O", 0.1041, 0.5546, 0.4843], ["O", 0.6641, 0.1921, 0.4262], ["O", 0.4178, 0.1872, 0.8479], ["O", 0.7118, 0.9046, 0.3565], ["O", 0.6162, 0.5507, 0.7207], ["O", 0.0387, 0.6913, 0.2958], ["O", 0.0971, 0.0928, 0.7243], ["O", 0.4134, 0.5754, 0.6294], ["O", 0.0249, 0.641, 0.8023], ["O", 0.3442, 0.4207, 0.406], ["Ta", 0.1684, 0.9923, 0.7305], ["O", 0.8989, 0.2453, 0.3243], ["Ta", 0.5017, 0.1488, 0.6948], ["O", 0.9459, 0.7324, 0.468], ["O", 0.3502, 0.4863, 0.7184], ["O", 0.3558, 0.9284, 0.3546], ["Ta", 0.4935, 0.051, 0.3905], ["Ta", 0.7588, 0.549, 0.4496], ["O", 0.6178, 0.7677, 0.6804], ["O", 0.111, 0.1263, 0.6152], ["Ta", 0.7945, 0.2497, 0.7658], ["O", 0.8951, 0.8646, 0.3618], ["O", 0.2657, 0.1642, 0.371], ["O", 0.8335, 0.5669, 0.7281], ["Ta", 0.568, 0.7038, 0.6114], ["O", 0.4526, 0.3835, 0.9085], ["Ta", 0.9161, 0.7259, 0.339], ["O", 0.6591, 0.744, 0.2771], ["O", 0.7894, 0.4589, 0.572], ["Ta", 0.2447, 0.3182, 0.474], ["O", 0.9721, 0.9719, 0.9093], ["O", 0.9755, 0.0397, 0.5285], ["O", 0.4664, 0.6066, 0.3326], ["O", 0.6916, 0.1755, 0.605], ["Ta", 0.9318, 0.5468, 0.682], ["Ta", 0.2844, 0.4062, 0.6546], ["O", 0.8266, 0.1008, 0.3993], ["O", 0.8487, 0.3861, 0.6562], ["O", 0.6797, 0.6369, 0.6109], ["O", 0.2618, 0.8563, 0.2694], ["O", 0.1329, 0.3076, 0.6907], ["Ta", 0.9128, 0.7191, 0.7882], ["Ta", 0.9534, 0.8924, 0.4938], ["O", 0.611, 0.0849, 0.3289], ["Ta", 0.3251, 0.9319, 0.5091], ["O", 0.1131, 0.8975, 0.3483], ["O", 0.5707, 0.7566, 0.4538], ["O", 0.5999, 0.4136, 0.4317], ["Ta", 0.8008, 0.2085, 0.4576], ["Ta", 0.2694, 0.1212, 0.6083], ["Ta", 0.6509, 0.4425, 0.768], ["O", 0.4943, 0.9884, 0.6679], ["O", 0.0099, 0.1081, 0.8125], ["O", 0.3574, 0.07, 0.7326], ["Ta", 0.0821, 0.2324, 0.755], ["Ta", 0.06, 0.6678, 0.4549], ["O", 0.7796, 0.1771, 0.8292], ["O", 0.8026, 0.0185, 0.2735], ["O", 0.7899, 0.6449, 0.3933], ["O", 0.8049, 0.7844, 0.76], ["O", 0.252, 0.3032, 0.7881], ["Ta", 0.0963, 0.5583, 0.7696], ["O", 0.3541, 0.4716, 0.8503], ["O", 0.1121, 0.2185, 0.4267], ["O", 0.4477, 0.9812, 0.5618], ["O", 0.018, 0.4745, 0.5801], ["O", 0.3095, 0.488, 0.4983], ["O", 0.0849, 0.9834, 0.4457], ["Ta", 0.8059, 0.6245, 0.5764], ["O", 0.9134, 0.1965, 0.747], ["O", 0.208, 0.1735, 0.8793], ["Ta", 0.4139, 0.6812, 0.4945], ["Ta", 0.4412, 0.3133, 0.3966], ["O", 0.6082, 0.8801, 0.6015], ["O", 0.8815, 0.5053, 0.4514], ["Ta", 0.3199, 0.5486, 0.3692], ["Ta", 0.568, 0.0069, 0.6078], ["O", 0.9282, 0.2268, 0.5892], ["O", 0.9143, 0.7934, 0.5553], ["Ta", 0.7592, 0.0839, 0.3309], ["O", 0.5043, 0.3969, 0.8011], ["O", 0.1786, 0.0146, 0.8006], ["Ta", 0.1053, 0.0356, 0.3781], ["O", 0.4894, 0.1996, 0.3735], ["O", 0.1051, 0.6144, 0.7039], ["O", 0.1839, 0.3909, 0.5961], ["O", 0.0136, 0.6675, 0.3801], ["O", 0.1273, 0.4102, 0.7808], ["O", 0.0158, 0.1058, 0.3443], ["O", 0.399, 0.825, 0.4941], ["Ta", 0.8446, 0.3349, 0.5856], ["O", 0.8183, 0.8713, 0.459], ["O", 0.7107, 0.338, 0.7933], ["O", 0.5604, 0.9473, 0.4123], ["Ta", 0.5875, 0.5662, 0.3], ["O", 0.439, 0.1593, 0.6321], ["Ta", 0.3609, 0.307, 0.8491], ["O", 0.7385, 0.0403, 0.483], ["O", 0.2126, 0.7673, 0.418], ["O", 0.2014, 0.999, 0.6566], ["Ta", 0.1512, 0.4875, 0.541], ["O", 0.2501, 0.6556, 0.3376], ["O", 0.7601, 0.5824, 0.8129], ["O", 0.5103, 0.4214, 0.3398], ["O", 0.158, 0.4037, 0.3513], ["O", 0.9305, 0.4202, 0.7495], ["O", 0.3398, 0.6338, 0.4267], ["O", 0.9748, 0.8358, 0.8374], ["O", 0.3407, 0.2988, 0.6379], ["O", 0.3622, 0.2647, 0.461], ["O", 0.7227, 0.5908, 0.5128], ["O", 0.2934, 0.6409, 0.5533], ["O", 0.3945, 0.0263, 0.4518], ["O", 0.0839, 0.3159, 0.5092], ["Ta", 0.6365, 0.7009, 0.7392], ["O", 0.2691, 0.6345, 0.7896], ["O", 0.9238, 0.6447, 0.6313], ["Ta", 0.8085, 0.8781, 0.3001], ["Ta", 0.073, 0.0294, 0.8501], ["Ta", 0.6902, 0.9134, 0.4315], ["H", 0.0476, 0.7109, 0.261], ["H", 0.352, 0.9123, 0.2724], ["H", 0.5107, 0.5335, 0.2123], ["H", 0.2284, 0.9115, 0.262], ["H", 0.4621, 0.4649, 0.9156], ["H", 0.734, 0.1903, 0.8553], ["H", 0.4929, 0.1981, 0.832], ["H", 0.9144, 0.8838, 0.9152]]}, "definitions": "The barrier for holes is the channel's valence edge less the insulator's, and that for electrons is the insulator's conduction edge less the channel's. By our own rule, the glass's valence edge passes over one filled level for every 20 anions, which in oxides usually puts it 0.2 to 0.7 eV under the highest, and with nitrogen can put it further. Its conduction edge passes over up to as many empty levels that are spread over fewer than ten atoms.", "run_times": ["r²SCAN and HSE06 on the channel in our DFT code, 2 runs (3 to 12 atoms): 17 to 235 s each on 16 vCPUs (AMD EPYC, Intel Xeon).", "melt, quench and vibrations of the glass with PET-MAD, 6 runs (98 atoms): 900 to 1,981 s each on 4 vCPUs (AMD EPYC, Intel Xeon).", "r²SCAN relaxation of the glass in our DFT code, 6 runs (98 atoms): 135 to 507 s each on 16 vCPUs (AMD EPYC, Intel Xeon).", "levels of the glass in our DFT code, once with HSE06 and twice with dielectric-dependent PBE0, 6 runs (98 atoms): 205 to 414 s each on 16 vCPUs (AMD EPYC).", "melt and quench of the film with PET-MAD, 16 runs (145 atoms): 1,955 to 2,826 s each on 4 vCPUs (AMD EPYC).", "relaxation of the sheet on the film with PET-MAD and D3, 16 runs (181 atoms): 426 to 715 s each on 4 vCPUs (AMD EPYC).", "r²SCAN+rVV10 relaxation of the stack in our DFT code, 16 runs (181 atoms): 100 to 354 s each on 16 vCPUs (AMD EPYC, Intel Xeon)."]}